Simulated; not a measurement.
{"formula": "CoPt3", "space_group": "Pm-3m", "property": "relaxed structure and ground state", "method": {"name": "LAK", "program": "VASP 6.6.1", "in_general": "The crystal is relaxed with density functional theory in VASP, a plane-wave PAW code, using LAK, a meta-GGA functional, with spin. DFT starts from a learned potential's guess (PET-MAD or PET-OMat) where that lies near the starting structure, and from the starting structure too where the guess goes far. A few collinear magnetic orders are tried wherever a moment survives, and the relaxation keeps the starting symmetry unless such an order lowers it. All this is at 0 K, for perfectly ordered crystals, without zero-point energy, spin–orbit coupling, a Hubbard U or long-range dispersion forces. VASP gives the energies, forces and stresses, and our own optimiser moves the atoms and the cell, with the stress corrected for the finite cutoff."}, "values": {"volume_Å3_per_atom": 15.24, "density_g_per_cm3": 17.54, "formation_energy_eV_per_atom": -0.168, "band_gap_eV": 0.0, "magnetic_order": "ferromagnetic", "net_spin_moment_μB_per_formula_unit": 3.51, "largest_atomic_spin_moment_μB": 2.37}, "structure": {"cell": {"a": 3.936}, "sites": [["Co", "1a", 0, 0, 0], ["Pt", "3c", 0, 0.5, 0.5]], "relaxed_in": "LAK", "starting_structure": "a measured one from the Crystallography Open Database", "before_relaxation": {"space_group": "Pm-3m", "cell": {"a": 3.831}, "sites": [["Co", "1a", 0, 0, 0], ["Pt", "3c", 0, 0.5, 0.5]]}}, "measured": ["Measured at an unlisted temperature: a = 3.831 Å (Geisler and Martin, Journal of Applied Physics 23, 375, 1952; COD 1524398). The relaxed volume is 8.4% larger."], "notes_on_the_results": {"notes": ["Relaxed CoPt₃: space group Pm-3m, 4 atoms in the primitive cell, 15.24 Å³ per atom, 17.54 g/cm³", "Neighbours: Co has 12 Pt at 2.78 Å [cuboctahedron]. Pt has 4 Co at 2.78 Å and 8 Pt at 2.78 Å [cuboctahedron]. The shortest Co–Co distance is 3.94 Å.", "Formation energy: −0.168 eV per atom, from ferromagnetic fcc Co (space group Fm-3m; LAK puts this form 66 meV per atom lower than hcp Co) and fcc Pt (space group Fm-3m, ferromagnetic in LAK, unlike the real metal).", "Magnetism: ferromagnetic, with a net moment of 3.51 μB per formula unit (μ₀M = 0.670 T). The moments within atomic spheres, whose radii are about 0.4 of each atom's shortest bond and so grow with it, are Co 2.37, Pt 0.50 μB.", "This is the lowest state found from seven collinear starts. On the structure relaxed from parallel spins, rougher runs with fewer k-points give the states these energies in meV per Co, by the share of Co–Co pairs that are opposed: parallel, 0; 2/3 at 3.94 Å, +128; 1/3 at 3.94 Å, +207; 1/6 at 3.94 Å, +211; all at 3.94 Å, +475. With each relaxed and with the full k-points, the best other state lies 134 meV per Co higher. The list leaves out the state without moments, which lies at +1645.", "Band gap (LAK): none, so it is a metal. The density of states at the Fermi level, averaged over about 0.1 eV, is 0.58 per eV per atom. Its spin polarisation is 13%, in favour of the minority spin."]}, "run_times": {"this_calculation": ["VASP, LAK single point, 9 runs (light settings): from 47 s (4 atoms, 5×5×5 k-mesh, spin-polarised) to 6.8 min (8 atoms, 250 k-points, spin-polarised) on 4 vCPUs, summing to 31 min.", "VASP, LAK single point, 2 runs (spin-polarised): 6.3 min (8 atoms, 350 k-points) and 12 min (16 atoms, 128 k-points, light settings) on 16 vCPUs.", "The learned potential PET-OMat, finite-difference Hessian to precondition DFT's relaxation, 3 runs: from 6 s (8 atoms) to 11 s (4 atoms) on 4 vCPUs (AMD EPYC), summing to 25 s.", "VASP, LAK relaxation (4 atoms, 500 k-points, spin-polarised, 4 steps): 5.3 min on 4 vCPUs (Intel Xeon).", "VASP, LAK relaxation, 2 runs (spin-polarised, 3 steps): 7.5 min (4 atoms, 2,048 k-points) and 15 min (8 atoms, 350 k-points) on 16 vCPUs.", "VASP, LAK single point with band energies (4 atoms, 2,048 k-points, bands at 85 k-points, spin-polarised): 4.1 min on 16 vCPUs (AMD EPYC).", "Together these used 15 vCPU-hours."]}}